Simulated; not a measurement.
{"formula": "Sc3SbO7", "space_group": "C222_1", "property": "band gap", "method": {"name": "HSE06, without phonons or spin–orbit coupling, but for the values that name the coupling", "program": "dft"}, "notes": ["The change that spin–orbit coupling makes to the gap is from HSE06 made self-consistent with it.", "Coordinates of k are in the reciprocal axes of the conventional cell."], "values": {"band_gap_eV": 5.22, "gap_type": "indirect", "valence_top_at": "zone-boundary point k = (0, 1, 0)", "conduction_bottom_at": "Γ", "least_direct_gap_eV": 5.38, "least_direct_gap_at": "zone-boundary point k = (0, 1, 0)", "band_gap_with_spin_orbit_eV": 5.22, "least_direct_gap_with_spin_orbit_eV": 5.38}, "structure": {"cell": {"a": 7.142, "b": 9.998, "c": 7.087}, "sites": [["Sc", "4a", 0.0268, 0, 0], ["Sc", "8c", 0.2326, 0.2635, 0.7546], ["Sb", "4a", 0.5009, 0, 0], ["O", "4b", 0, 0.1282, 0.25], ["O", "4b", 0, 0.5812, 0.25], ["O", "4b", 0, 0.857, 0.25], ["O", "8c", 0.1942, 0.3681, 0.0399], ["O", "8c", 0.2096, 0.3755, 0.4679]], "relaxed_in": "r²SCAN", "starting_structure": "a calculated one from the Alexandria database"}, "ground_state": {"method": "r²SCAN", "program": "dft", "energy_above_hull_meV_per_atom": 58, "band_gap_eV": 4.07, "band_gap_with_spin_orbit_eV": 4.07, "magnetic_order": "none"}, "notes_on_the_results": {"on_the_method": {"known_error": "In our tests on crystals other than halides to which it gave 4 to 6 eV, HSE06 missed 14 measured band gaps by 0.4 eV on average, nearly always too narrow, and 28 edges of absorption by as much, either way."}}, "run_times": {"this_property": ["HSE06 single point with band energies, 2 runs (22 atoms, 3×3×3 k-mesh): 30 s (bands at 1 k-point) and 49 s (bands at 7 k-points) on 16 vCPUs (AMD EPYC).", "HSE06+SOC single point with band energies (22 atoms, 3×3×3 k-mesh, bands at 1 k-point): 2.3 min on 32 vCPUs (AMD EPYC).", "Together these used 95 vCPU-minutes."]}}